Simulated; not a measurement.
{"material": "amorphous SiO₂/largely crystalline HfO₂ with an oxide layer of 75% Ge and 25% Po", "family": "dipole layers between amorphous silica and largely crystalline hafnia", "design": {"dopant": "Po", "codopant": "Ge", "share": 75}, "added_cations_1e14_per_cm2": {"Ge": 5.44, "Po": 1.81}, "method": "Learned potentials made this structure. NEP89 quenched the two films, and PET-MAD relaxed them, and then, with every mass set to 25 u, melted the middle of the stack at 5000 K, held it at 3200 K for 4.5 ps, cooled it to 1400 K in 9 ps and then to 100 K, and relaxed it. r²SCAN at 500 eV (PAW, Γ point, dipole correction) then relaxed it for up to 12 steps, towards 0.12 eV/Å. Atoms tagged 0 stayed where the potentials put them, and those tagged 2 moved as one body. The undoped stacks' and crystalline oxides' values were calculated beforehand in the DFT code, with the same PAW files. A threshold shift is the vacuum step of a blank, which is the same stack with a layer of HfO₂, less this stack's.", "check_against_measurements": "This method missed its check: for six elements, differences between mean shifts were 0.32 V off, where 0.25 was allowed and predicting no change gives 0.44. That supports a large change's direction, and not its size. The other quantities are unchecked. No measured shift was compared for Ge. No measured shift was compared for Po.", "limits": "There is no silicon channel, gate metal or fixed charge, and the layer was put at the interface by hand. The potentials have no explicit long-range electrostatics. PET-MAD's energies favour large dipoles more than r²SCAN's do, so it probably exaggerates differences between layers. The slab's free faces can set its gap. The melt's height is fixed by an assumed volume for each oxide, which the added thickness mostly repeats.", "note": "This is one small glass. Its step scatters from glass to glass by 0.6 to 1.2 V, depending on the layer, so only the mean of many is a prediction. A state's shares are as the DFT code divides it among the atoms, and another division would give other shares.", "zero_of_the_shifts": "The blank only adds HfO₂ to HfO₂, which should shift nothing, yet its vacuum step lies 0.26 ± 0.05 V from that of the stack with no layer, for an unknown cause. So the zero of these shifts is unsure by about that much, and those from the blank were mostly more negative than the measured ones.", "threshold_shift_of_all_cells_V": {"mean": -0.609, "standard_error": 0.074, "cells": 126, "mean_from_the_stack_with_no_layer": -0.348}, "r2SCAN": {"vacuum_step_hafnia_less_silica_eV": -1.38, "slab_gap_eV": 3.569, "highest_filled_state_shares": {"O": 0.95, "Si": 0.0, "Hf": 0.04, "Ge": 0.0, "Po": 0.0}, "lowest_empty_state_shares": {"O": 0.45, "Si": 0.0, "Hf": 0.06, "Ge": 0.02, "Po": 0.48}, "threshold_shift_V": 0.235, "largest_force_left_eV_per_angstrom": 0.091, "dopants": {"Ge": {"effective_coordination_number": 4.15, "oxygen_bond_angstrom": 1.764, "share_of_its_oxygens_on_Si": 0.39, "share_of_its_oxygens_on_Hf": 0.48}, "Po": {"effective_coordination_number": 3.57, "oxygen_bond_angstrom": 2.069, "share_of_its_oxygens_on_Si": 0.0, "share_of_its_oxygens_on_Hf": 0.71}}, "Si_O_Si_bridges": 43, "oxygens_on_one_Si": 10, "O_O_bonds": 0}, "structure_from_the_learned_potentials": {"cell_angstrom": [10.5, 10.5, 29.0], "elements": "O O O O O O O O O Si O O Si Si O Si Si Si O O O O O O O Si O O O O O Si O O O O O O O O O O Si Si Si O Si O O O Si O O O Si Si O O Si Si Si O Si O Si Si O O Si O Si Si O Hf O O Hf Hf Hf O O Hf Hf O O O O Hf O O O O Hf Hf Hf Hf Hf O O O O Hf Hf O O O Hf O Hf O O O Hf Hf O O Hf O O Hf O Hf O O O Hf Hf O O O O O O Hf O O O O O O O O O O O O O O O O O O Ge O Ge Po O Po Ge O Ge O O O O O Ge Ge", "tags": "011011101101010001010010001001110010000111001101111111010001000001001111211122121221111211221111112221122222122211212222221212211111221222121111111111111111111111111111", "positions_angstrom": [[2.528, 2.356, 7.678], [3.884, 9.054, 9.251], [9.394, 0.844, 10.198], [9.384, 2.866, 5.405], [4.421, 4.724, 11.668], [2.779, 2.846, 12.26], [8.586, 3.396, 10.13], [5.701, 1.542, 8.063], [4.045, 0.282, 13.031], [2.332, 8.56, 9.493], [9.777, 0.232, 5.675], [2.282, 7.801, 10.933], [1.121, 2.605, 8.452], [8.311, 1.92, 10.762], [4.651, 5.591, 5.135], [5.046, 5.304, 8.289], [5.757, 1.38, 6.45], [10.048, 9.947, 9.625], [10.267, 6.33, 7.49], [5.705, 4.004, 9.025], [6.161, 8.542, 7.793], [0.676, 4.146, 8.295], [2.287, 8.909, 13.386], [8.3, 8.687, 6.123], [2.06, 7.514, 8.276], [2.782, 2.344, 6.059], [5.478, 2.572, 12.65], [6.246, 7.569, 5.35], [6.214, 5.723, 7.258], [9.373, 9.67, 13.386], [1.193, 9.755, 9.49], [1.883, 7.633, 12.494], [2.756, 3.814, 5.371], [6.211, 10.37, 5.976], [6.801, 1.666, 10.279], [10.495, 1.789, 7.61], [9.468, 9.701, 8.129], [2.093, 6.323, 5.966], [4.251, 1.66, 5.837], [6.648, 10.495, 13.561], [1.282, 2.256, 10.045], [9.575, 8.875, 10.748], [6.706, 8.83, 6.296], [8.045, 3.649, 5.991], [1.445, 2.15, 11.673], [7.051, 5.66, 10.833], [3.29, 5.213, 5.954], [2.668, 6.365, 13.193], [7.712, 8.808, 15.612], [4.796, 6.623, 9.183], [9.347, 3.358, 13.012], [4.316, 2.351, 10.29], [1.536, 0.607, 12.2], [0.265, 7.497, 12.629], [1.117, 7.121, 7.005], [8.477, 4.896, 10.771], [1.428, 1.684, 5.41], [7.371, 4.934, 5.163], [9.78, 4.975, 8.257], [4.265, 3.108, 11.724], [6.162, 5.963, 5.652], [6.855, 2.518, 6.015], [9.676, 9.382, 6.558], [8.59, 4.231, 7.431], [10.389, 1.69, 5.979], [5.276, 8.19, 9.116], [3.717, 4.89, 7.484], [0.492, 8.458, 6.313], [2.5, 0.003, 13.385], [9.396, 5.649, 9.686], [5.655, 2.416, 9.39], [9.473, 8.441, 12.307], [3.499, 9.083, 23.865], [5.081, 3.671, 16.137], [0.01, 5.641, 20.245], [0.258, 9.885, 16.565], [1.75, 2.682, 23.435], [1.75, 7.931, 23.432], [3.119, 4.163, 18.689], [7.002, 6.642, 23.801], [3.534, 2.722, 20.184], [3.499, 5.267, 22.334], [5.25, 7.93, 23.433], [5.118, 1.936, 15.245], [3.486, 5.493, 20.188], [9.138, 3.622, 14.573], [7.081, 5.397, 20.198], [0.004, 0.018, 22.334], [4.864, 4.963, 14.546], [7.04, 3.654, 16.788], [10.498, 3.833, 23.858], [5.249, 9.398, 22.045], [1.924, 1.498, 19.69], [5.119, 1.614, 19.593], [5.3, 6.751, 19.673], [10.249, 9.482, 18.434], [9.015, 2.61, 16.295], [1.793, 6.004, 18.151], [0.001, 6.643, 23.801], [3.501, 1.393, 23.807], [1.751, 4.146, 22.043], [6.897, 9.39, 18.616], [3.624, 9.268, 18.297], [8.752, 9.401, 22.041], [1.752, 1.42, 21.853], [8.753, 6.672, 21.847], [8.75, 2.68, 23.428], [0.001, 9.085, 23.859], [8.576, 1.59, 19.679], [6.997, 3.831, 23.854], [5.247, 1.418, 21.847], [7.001, 1.391, 23.798], [8.805, 6.683, 19.77], [1.616, 7.111, 19.838], [5.25, 6.669, 21.849], [5.383, 7.114, 12.757], [5.248, 2.681, 23.428], [8.749, 4.15, 22.04], [8.756, 1.422, 21.845], [10.5, 5.266, 22.333], [1.753, 6.668, 21.849], [7.0, 0.015, 22.332], [0.011, 0.541, 19.947], [3.5, 3.834, 23.86], [3.61, 7.934, 19.838], [6.999, 5.267, 22.332], [3.5, 0.016, 22.338], [10.238, 8.124, 19.984], [9.077, 2.868, 18.327], [7.04, 7.978, 20.029], [5.484, 5.23, 18.247], [3.527, 0.169, 20.113], [1.753, 9.395, 22.041], [8.751, 7.933, 23.429], [8.526, 0.15, 18.278], [3.5, 6.642, 23.804], [0.0, 1.392, 23.804], [5.248, 4.148, 22.038], [5.416, 8.081, 18.084], [7.001, 9.083, 23.858], [6.909, 0.308, 20.196], [2.379, 0.632, 17.78], [4.532, 2.794, 17.923], [8.368, 0.987, 15.498], [3.147, 8.09, 16.624], [1.644, 8.842, 18.722], [8.094, 7.614, 12.513], [8.407, 2.148, 12.379], [6.259, 8.402, 10.399], [8.376, 5.54, 18.067], [9.009, 4.782, 12.287], [0.447, 2.206, 16.273], [6.672, 7.195, 11.592], [1.452, 3.161, 18.828], [8.075, 10.116, 14.496], [2.14, 6.423, 16.176], [6.829, 2.84, 19.53], [8.439, 6.913, 16.203], [4.348, 5.743, 13.089], [0.312, 2.94, 12.488], [1.338, 0.735, 16.321], [2.25, 0.607, 14.855], [10.384, 6.916, 15.985], [5.288, 0.103, 18.192], [3.278, 4.644, 16.637], [8.654, 8.068, 17.961], [7.055, 4.352, 18.523], [5.374, 1.177, 13.707]]}, "structure_after_r2SCAN": {"cell_angstrom": [10.5, 10.5, 29.0], "elements": "O O O O O O O O O Si O O Si Si O Si Si Si O O O O O O O Si O O O O O Si O O O O O O O O O O Si Si Si O Si O O O Si O O O Si Si O O Si Si Si O Si O Si Si O O Si O Si Si O Hf O O Hf Hf Hf O O Hf Hf O O O O Hf O O O O Hf Hf Hf Hf Hf O O O O Hf Hf O O O Hf O Hf O O O Hf Hf O O Hf O O Hf O Hf O O O Hf Hf O O O O O O Hf O O O O O O O O O O O O O O O O O O Ge O Ge Po O Po Ge O Ge O O O O O Ge Ge", "tags": "011011101101010001010010001001110010000111001101111111010001000001001111211122121221111211221111112221122222122211212222221212211111221222121111111111111111111111111111", "positions_angstrom": [[2.528, 2.356, 7.678], [3.873, 9.068, 9.238], [9.36, 0.788, 10.206], [9.384, 2.866, 5.405], [4.344, 4.6, 11.579], [2.722, 2.718, 12.258], [8.569, 3.341, 10.099], [5.701, 1.542, 8.063], [3.897, 0.076, 12.782], [2.328, 8.561, 9.478], [9.777, 0.232, 5.675], [2.273, 7.736, 10.877], [1.121, 2.605, 8.452], [8.271, 1.871, 10.736], [4.651, 5.591, 5.135], [5.046, 5.304, 8.289], [5.757, 1.38, 6.45], [10.037, 9.908, 9.625], [10.267, 6.33, 7.49], [5.672, 3.992, 9.029], [6.161, 8.542, 7.793], [0.676, 4.146, 8.295], [2.1, 8.784, 13.306], [8.3, 8.687, 6.123], [2.06, 7.514, 8.276], [2.782, 2.344, 6.059], [5.391, 2.404, 12.566], [6.246, 7.569, 5.35], [6.214, 5.723, 7.258], [9.316, 9.518, 13.285], [1.183, 9.745, 9.5], [1.798, 7.501, 12.398], [2.756, 3.814, 5.371], [6.211, 10.37, 5.976], [6.752, 1.648, 10.28], [10.495, 1.789, 7.61], [9.468, 9.701, 8.129], [2.093, 6.323, 5.966], [4.251, 1.66, 5.837], [6.546, 10.245, 13.269], [1.225, 2.254, 10.043], [9.544, 8.778, 10.675], [6.706, 8.83, 6.296], [8.045, 3.649, 5.991], [1.352, 2.1, 11.665], [6.988, 5.593, 10.745], [3.29, 5.213, 5.954], [2.592, 6.238, 13.091], [7.497, 8.503, 15.334], [4.784, 6.628, 9.175], [9.266, 3.315, 12.984], [4.239, 2.28, 10.213], [1.368, 0.536, 12.125], [0.187, 7.301, 12.498], [1.117, 7.121, 7.005], [8.422, 4.842, 10.727], [1.428, 1.684, 5.41], [7.371, 4.934, 5.163], [9.78, 4.975, 8.257], [4.185, 2.988, 11.666], [6.162, 5.963, 5.652], [6.855, 2.518, 6.015], [9.676, 9.382, 6.558], [8.59, 4.231, 7.431], [10.389, 1.69, 5.979], [5.258, 8.196, 9.101], [3.717, 4.89, 7.484], [0.492, 8.458, 6.313], [2.368, -0.136, 13.238], [9.376, 5.615, 9.691], [5.617, 2.405, 9.382], [9.422, 8.293, 12.212], [3.147, 8.648, 23.547], [4.794, 3.314, 15.899], [-0.346, 5.225, 19.913], [-0.07, 9.61, 16.229], [1.398, 2.248, 23.116], [1.398, 7.497, 23.114], [2.783, 3.729, 18.376], [6.65, 6.208, 23.483], [3.197, 2.303, 19.878], [3.147, 4.833, 22.016], [4.898, 7.496, 23.115], [4.933, 1.566, 15.034], [3.137, 5.075, 19.873], [9.002, 3.593, 14.54], [6.755, 4.966, 19.877], [-0.349, -0.417, 22.016], [4.74, 4.773, 14.425], [6.748, 3.272, 16.527], [10.146, 3.398, 23.54], [4.896, 8.963, 21.727], [1.586, 1.084, 19.408], [4.768, 1.175, 19.272], [4.942, 6.327, 19.354], [9.929, 9.087, 18.087], [8.754, 2.367, 16.114], [1.485, 5.555, 17.841], [-0.351, 6.209, 23.483], [3.149, 0.958, 23.489], [1.398, 3.712, 21.725], [6.55, 8.973, 18.311], [3.28, 8.814, 17.946], [8.4, 8.967, 21.723], [1.4, 0.986, 21.535], [8.401, 6.238, 21.529], [8.398, 2.246, 23.109], [-0.351, 8.65, 23.541], [8.225, 1.162, 19.386], [6.645, 3.396, 23.536], [4.894, 0.984, 21.529], [6.649, 0.957, 23.48], [8.471, 6.293, 19.455], [1.266, 6.674, 19.511], [4.898, 6.235, 21.531], [5.31, 6.982, 12.685], [4.896, 2.247, 23.11], [8.397, 3.715, 21.722], [8.403, 0.987, 21.527], [10.147, 4.832, 22.014], [1.4, 6.234, 21.531], [6.648, -0.42, 22.014], [-0.33, 0.109, 19.617], [3.148, 3.399, 23.542], [3.26, 7.512, 19.5], [6.647, 4.832, 22.014], [3.148, -0.419, 22.02], [9.902, 7.728, 19.657], [8.766, 2.537, 18.137], [6.688, 7.551, 19.718], [5.126, 4.784, 17.949], [3.176, -0.263, 19.806], [1.401, 8.961, 21.723], [8.399, 7.499, 23.111], [8.177, -0.246, 17.971], [3.148, 6.207, 23.486], [-0.352, 0.957, 23.486], [4.895, 3.713, 21.72], [5.092, 7.637, 17.765], [6.648, 8.648, 23.54], [6.552, -0.119, 19.884], [2.042, 0.211, 17.525], [4.202, 2.358, 17.623], [8.083, 0.786, 15.26], [2.846, 7.6, 16.295], [1.294, 8.355, 18.322], [8.038, 7.479, 12.437], [8.364, 2.091, 12.352], [6.227, 8.386, 10.399], [8.012, 5.192, 17.723], [8.912, 4.729, 12.257], [0.162, 1.899, 16.014], [6.599, 7.112, 11.526], [1.118, 2.727, 18.515], [7.918, 9.863, 14.307], [1.799, 5.968, 15.875], [6.478, 2.4, 19.207], [8.161, 6.579, 15.901], [4.272, 5.614, 13.0], [0.261, 2.93, 12.508], [1.052, 0.433, 16.055], [2.148, 0.461, 14.714], [10.104, 6.624, 15.828], [4.934, -0.342, 17.875], [2.928, 4.182, 16.302], [8.312, 7.691, 17.661], [6.732, 3.949, 18.249], [5.264, 0.905, 13.477]]}, "run_times": ["melt and quench of 2 cells with the learned potential PET-MAD, 64 runs (168 atoms): 3,401 to 5,595 s each on 4 vCPUs (AMD EPYC, Intel Xeon).", "r²SCAN relaxation, 128 runs (168 atoms): 415 to 2,333 s each on 16 vCPUs (AMD EPYC, Intel Xeon).", "HSE06 single point, 4 runs (168 atoms): 967 to 1,011 s each on 16 vCPUs (AMD EPYC)."]}